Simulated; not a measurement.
{"formula": "K2HgCdBr6", "space_group": "R3", "property": "Bader charges", "method": {"name": "r²SCAN+rVV10, with Bader's analysis of the density", "program": "our DFT code", "known_error": "In our tests on over 100 crystals, our DFT code's and VASP's mean charges of an element differed by 0.01 e in the median, and by about 0.3 e at most, in perchlorates, where our DFT code's match a calculation with all the electrons."}, "notes": ["A Bader charge is not an oxidation state: in a salt it's usually smaller, and in an alloy it also counts how the atoms share the space.", "Our own script averages the atoms' charges, and gives any maximum of the density on a bond between two like atoms of a non-metal or metalloid to those atoms.", "The values leave out spin–orbit coupling.", "The remaining notes are on the crystal's structure and ground state.", "The gap of a halide in r²SCAN+rVV10 is typically 25 to 35% too narrow, by our tests."], "structure": {"cell": {"a": 7.725, "c": 18.312}, "sites": [["K", "3a", 0, 0, 0], ["K", "3a", 0, 0, 0.4982], ["Hg", "3a", 0, 0, 0.235], ["Cd", "3a", 0, 0, 0.7342], ["Br", "9b", 0.0839, 0.7474, 0.8112], ["Br", "9b", 0.0868, 0.3433, 0.3116]], "relaxed_in": "r²SCAN+rVV10", "starting_structure": "a calculated one from the Alexandria database"}, "values": {"mean_charges_e": {"K": 0.87, "Hg": 0.79, "Cd": 1.08, "Br": -0.6}, "mean_basin_volumes_Å3": {"K": 23.4, "Hg": 21.0, "Cd": 17.0, "Br": 38.5}}, "ground_state": {"method": "r²SCAN+rVV10", "program": "our DFT code", "energy_above_hull_meV_per_atom": 52, "magnetic_order": "none"}, "run_times": {"this_property": ["Our DFT code, r²SCAN+rVV10 single point with Bader charges (10 atoms, 5×5×5 k-mesh): 37 s on 4 vCPUs (Intel Xeon)."]}}